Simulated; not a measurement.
{"formula": "EuNb2V2O11", "space_group": "R-3m", "property": "electric field gradients and quadrupole couplings", "method": {"name": "r²SCAN", "program": "dft", "known_error": "In our tests on 74 crystals, none a known magnet or with a U, 83 quadrupole couplings lay typically 10% from the measured ones, but small ones can be far off, and in four salts with nearly degenerate d orbitals Fe's Mössbauer splittings were mostly 1.6 to 3 times too large."}, "notes": ["The gradients are for atoms at rest. Vzz is the tensor's principal value of largest size. A coupling is the size of eQVzz/h, for the isotope's tabulated quadrupole moment Q (Stone, IAEA, INDC(NDS)-0833, 2021). A site's number counts its element's sites in the structure's order.", "Spin–orbit coupling is left out, which can move the gradients at and beside Eu. In our tests it moved some heavy elements' by next to nothing, and Bi's in Bi₂Se₃ by over half.", "We haven't compared a gradient at Eu with measurement, so the known error doesn't cover it.", "The gradients are those of the magnetic state, whose order, uneven filling of the orbitals or slight distortion can give a site a gradient or an asymmetry that the structure's symmetry forbids. Where it makes a site's atoms differ, the largest is given. An NQR line leaves out the hyperfine field of that order, which would split it.", "The remaining notes are on the crystal's structure and ground state.", "r²SCAN can make the volume of a compound of divalent Eu 5% too small.", "r²SCAN can choose the wrong magnetic order in a metal."], "caution": "Some of these results are doubtful; see the notes after them.", "values": {"sites": {"Eu": {"Vzz_1e21_V_per_m2": -25.5, "asymmetry": 0.07, "isotope": "151Eu", "quadrupole_coupling_size_MHz": 556, "highest_NQR_line_MHz": 167}, "Nb": {"Vzz_1e21_V_per_m2": -1.07, "asymmetry": 0.06, "Vzz_axis": "along c", "isotope": "93Nb", "quadrupole_coupling_size_MHz": 8.26, "highest_NQR_line_MHz": 1.38}, "V": {"Vzz_1e21_V_per_m2": 0.53, "asymmetry": 0.05, "isotope": "51V", "quadrupole_coupling_size_MHz": 0.661, "highest_NQR_line_MHz": 0.142}, "O1": {"Vzz_1e21_V_per_m2": -0.41, "asymmetry": 0.31, "isotope": "17O", "quadrupole_coupling_size_MHz": 0.253, "highest_NQR_line_MHz": 0.075}, "O2": {"Vzz_1e21_V_per_m2": 1.38, "asymmetry": 0.78, "isotope": "17O", "quadrupole_coupling_size_MHz": 0.855, "highest_NQR_line_MHz": 0.234}, "O3": {"Vzz_1e21_V_per_m2": 3.45, "asymmetry": 0.02, "isotope": "17O", "quadrupole_coupling_size_MHz": 2.13, "highest_NQR_line_MHz": 0.64}}}, "structure": {"cell": {"a": 5.548, "c": 26.564}, "sites": [["Eu", "3a", 0, 0, 0], ["Nb", "6c", 0, 0, 0.1286], ["V", "6c", 0, 0, 0.3905], ["O", "6c", 0, 0, 0.3289], ["O", "9d", 0.5, 0, 0.5], ["O", "18h", 0.1603, 0.8397, 0.0764]], "relaxed_in": "r²SCAN", "starting_structure": "a guess, made by putting other elements into another crystal's structure, and relaxing or resizing it with learned potentials"}, "ground_state": {"method": "r²SCAN", "program": "dft", "energy_above_hull_meV_per_atom": 19, "magnetic_order": "ferromagnetic", "kind_of_order_is_decided_in_this_method": false}, "notes_on_the_results": {"notes": ["By Löwdin's projections, Nb's d orbitals hold 2.98 electrons, and dxy + dx²−y² − (dxz + dyz)/2 − dz² is +0.03, with z along the axis of Vzz. These counts move charge from anions to cations, so they compare only between sites with like neighbours, and to about 0.03 electron. A positive imbalance makes Vzz more positive, but uneven p orbitals, which aren't counted, often outweigh it.", "At Eu, V, O1, O2 and O3, a coarser mesh of k-points may change the gradient by up to a quarter, or by 0.04 × 10²¹ V/m² where it is small.", "The remaining notes are on the crystal's structure and ground state.", "The magnetic order is undecided, since the lowest states are too close to rank with confidence.", "r²SCAN puts europium's filled 4f states too high, which often closes a gap, and then makes its magnetic order unreliable. In that functional the crystal's electrons nearly fill whole bands, so the real one may well be a semiconductor."]}, "run_times": {"this_property": ["r²SCAN single point with electric field gradients, 2 runs (16 atoms, spin-polarised): 4.3 min (768 k-points) and 8.0 min (405 k-points) on 16 vCPUs (Intel Xeon).", "r²SCAN single point (16 atoms, 405 k-points, spin-polarised): 11 min on 16 vCPUs (Intel Xeon).", "Together these used 6.3 vCPU-hours."]}}